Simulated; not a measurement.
{"material": "amorphous SiO₂/largely crystalline HfO₂ with an oxide layer of 75% U and 25% B", "family": "dipole layers between amorphous silica and largely crystalline hafnia", "design": {"dopant": "U", "codopant": "B", "share": 25}, "added_cations_1e14_per_cm2": {"B": 1.81, "U": 5.44}, "method": "Learned potentials made this structure. NEP89 quenched the two films, and PET-MAD relaxed them, and then, with every mass set to 25 u, melted the middle of the stack at 5000 K, held it at 3200 K for 4.5 ps, cooled it to 1400 K in 9 ps and then to 100 K, and relaxed it. r²SCAN at 500 eV (PAW, Γ point, dipole correction) then relaxed it for up to 12 steps, towards 0.12 eV/Å. Atoms tagged 0 stayed where the potentials put them, and those tagged 2 moved as one body. The undoped stacks' and crystalline oxides' values were calculated beforehand in the DFT code, with the same PAW files. A threshold shift is the vacuum step of a blank, which is the same stack with a layer of HfO₂, less this stack's.", "check_against_measurements": "This method missed its check: for six elements, differences between mean shifts were 0.32 V off, where 0.25 was allowed and predicting no change gives 0.44. That supports a large change's direction, and not its size. The other quantities are unchecked. No measured shift was compared for B. No measured shift was compared for U.", "limits": "There is no silicon channel, gate metal or fixed charge, and the layer was put at the interface by hand. The potentials have no explicit long-range electrostatics. PET-MAD's energies favour large dipoles more than r²SCAN's do, so it probably exaggerates differences between layers. The slab's free faces can set its gap. The melt's height is fixed by an assumed volume for each oxide, which the added thickness mostly repeats.", "note": "This is one small glass. Its step scatters from glass to glass by 0.6 to 1.2 V, depending on the layer, so only the mean of many is a prediction. A state's shares are as the DFT code divides it among the atoms, and another division would give other shares.", "zero_of_the_shifts": "The blank only adds HfO₂ to HfO₂, which should shift nothing, yet its vacuum step lies 0.26 ± 0.05 V from that of the stack with no layer, for an unknown cause. So the zero of these shifts is unsure by about that much, and those from the blank were mostly more negative than the measured ones.", "threshold_shift_of_all_cells_V": {"mean": -0.336, "standard_error": 0.064, "cells": 117, "mean_from_the_stack_with_no_layer": -0.076}, "r2SCAN": {"vacuum_step_hafnia_less_silica_eV": -0.488, "slab_gap_eV": 1.038, "highest_filled_state_shares": {"Si": 0.0, "O": 0.95, "Hf": 0.05, "U": 0.0, "B": 0.0}, "lowest_empty_state_shares": {"Si": 0.0, "O": 0.08, "Hf": 0.0, "U": 0.92, "B": 0.0}, "threshold_shift_V": -0.992, "largest_force_left_eV_per_angstrom": 0.086, "dopants": {"B": {"effective_coordination_number": 2.95, "oxygen_bond_angstrom": 1.368, "share_of_its_oxygens_on_Si": 0.17, "share_of_its_oxygens_on_Hf": 0.17}, "U": {"effective_coordination_number": 4.29, "oxygen_bond_angstrom": 1.985, "share_of_its_oxygens_on_Si": 0.21, "share_of_its_oxygens_on_Hf": 0.5}}, "Si_O_Si_bridges": 43, "oxygens_on_one_Si": 9, "O_O_bonds": 0}, "structure_from_the_learned_potentials": {"cell_angstrom": [10.5, 10.5, 30.0], "elements": "Si O Si O O O O O O Si O O Si O O O Si O O O Si O O O Si O O O O O Si O Si Si Si Si Si Si O O O O O Si Si O O O Si O O Si O Si Si O O Si O Si O O O O Si O O O O O Si O O Hf O O O O O O O O Hf Hf O Hf O O Hf O O O O O O O O O Hf Hf Hf Hf Hf Hf Hf O Hf O O O O O Hf Hf Hf Hf O O O Hf O O O Hf O O O Hf O O O O O Hf Hf O O O O Hf O Hf O O O O O O O U O O O U O O B O U O U B U O O O O O O O O O U", "tags": "00101001100001000111111100000101000011100011011011010110011001000110111021122122111211212121211222121211122111121121221122221122221212211212122111111111111111111111111111111", "positions_angstrom": [[4.132, 8.754, 5.841], [2.688, 8.373, 5.139], [9.093, 1.545, 13.124], [7.721, 10.191, 6.202], [8.948, 1.648, 14.719], [3.812, 10.216, 6.449], [1.936, 1.716, 5.96], [4.457, 4.246, 10.678], [7.003, 6.678, 11.975], [5.612, 3.394, 6.553], [0.353, 2.418, 8.049], [10.269, 0.332, 6.555], [8.254, 7.881, 8.376], [9.399, 2.916, 10.206], [8.756, 3.938, 7.812], [3.432, 5.638, 8.259], [9.342, 2.672, 8.643], [2.247, 3.215, 9.913], [0.545, 9.677, 12.253], [5.444, 6.769, 15.745], [1.169, 0.634, 11.999], [5.768, 6.007, 9.416], [2.058, 8.222, 14.444], [1.946, 5.881, 10.114], [0.407, 1.832, 6.511], [3.043, 1.366, 8.229], [9.001, 9.326, 8.359], [4.945, 4.82, 6.13], [0.233, 7.231, 5.461], [8.594, 0.016, 12.707], [9.237, 6.753, 5.899], [3.408, 8.019, 9.591], [8.638, 3.799, 6.185], [2.546, 6.866, 8.884], [3.883, 5.871, 6.704], [1.753, 7.31, 5.986], [2.712, 4.548, 10.659], [4.353, 4.003, 12.543], [6.95, 3.82, 10.439], [9.83, 2.774, 5.684], [2.514, 5.866, 5.809], [5.71, 3.415, 8.157], [5.522, 4.964, 17.799], [8.678, 2.568, 16.031], [7.04, 8.724, 5.983], [9.032, 5.181, 11.41], [0.116, 1.711, 12.604], [8.46, 1.379, 8.165], [5.752, 4.418, 9.525], [8.226, 2.77, 12.488], [4.424, 7.41, 6.729], [9.592, 9.173, 12.75], [5.634, 8.903, 5.179], [8.465, 6.679, 11.235], [8.375, 3.704, 11.179], [9.16, 6.843, 7.522], [8.917, 5.226, 5.471], [2.652, 1.641, 9.744], [8.112, 7.124, 9.752], [3.354, 1.25, 6.66], [6.888, 8.104, 7.505], [2.764, 4.385, 12.289], [7.098, 3.296, 5.888], [4.581, 2.198, 6.149], [8.854, 0.055, 7.315], [5.213, 4.792, 13.595], [4.238, 6.808, 11.854], [1.863, 7.658, 7.606], [6.147, 9.124, 9.986], [4.465, 3.31, 16.106], [4.092, 1.004, 12.205], [8.114, 7.74, 5.236], [9.1, 1.592, 24.806], [6.742, 1.46, 18.995], [4.985, 8.709, 20.805], [6.291, 1.589, 24.857], [9.1, 5.094, 24.804], [2.033, 8.36, 17.29], [1.361, 3.34, 23.045], [3.856, 8.59, 24.808], [2.723, 10.103, 19.111], [0.125, 2.284, 20.23], [1.352, 8.691, 19.315], [10.395, 10.338, 24.433], [5.526, 8.424, 18.004], [3.754, 10.469, 20.704], [3.851, 1.596, 24.802], [0.154, 10.37, 16.102], [7.728, 1.591, 23.334], [5.03, 10.291, 12.69], [3.892, 6.839, 22.848], [0.398, 6.768, 19.013], [9.106, 8.592, 24.807], [5.38, 0.877, 20.187], [3.967, 1.163, 10.584], [3.848, 5.094, 24.808], [6.29, 5.09, 24.858], [3.886, 3.347, 22.848], [7.122, 5.278, 19.046], [5.145, 6.84, 24.433], [6.566, 8.328, 19.674], [2.479, 5.092, 23.332], [9.05, 3.33, 20.746], [9.665, 6.551, 20.746], [1.748, 3.437, 20.486], [6.611, 3.341, 23.044], [10.398, 6.841, 24.429], [7.245, 3.304, 19.507], [3.251, 5.762, 16.428], [8.146, 1.453, 21.093], [0.154, 4.779, 21.065], [9.137, 3.339, 22.85], [3.992, 7.756, 17.026], [9.111, 10.108, 17.281], [7.728, 5.091, 23.333], [3.903, 6.86, 20.748], [9.14, 10.339, 22.849], [1.041, 5.091, 24.855], [7.749, 10.101, 19.036], [9.178, 10.143, 20.701], [1.04, 1.59, 24.861], [6.297, 8.592, 24.859], [6.614, 10.34, 23.041], [5.14, 3.341, 24.431], [7.838, 8.773, 21.263], [7.841, 5.58, 17.046], [6.616, 6.842, 23.047], [5.148, 10.339, 24.432], [1.364, 10.341, 23.045], [3.89, 10.337, 22.85], [10.331, 10.055, 18.948], [9.14, 6.842, 22.847], [7.413, 9.809, 15.986], [2.483, 8.592, 23.334], [2.477, 1.591, 23.334], [5.381, 1.325, 15.154], [3.611, 3.335, 19.272], [1.367, 6.842, 23.039], [9.27, 4.59, 18.95], [10.391, 3.339, 24.434], [2.527, 8.442, 21.102], [7.732, 8.591, 23.335], [1.047, 8.589, 24.856], [2.586, 1.641, 21.236], [4.648, 2.44, 12.702], [5.779, 6.383, 20.094], [2.772, 5.173, 21.181], [5.544, 1.68, 17.472], [9.554, 8.58, 14.219], [6.274, 5.087, 15.602], [8.036, 5.171, 21.175], [7.272, 3.355, 15.62], [7.578, 6.072, 14.199], [3.437, 4.52, 17.834], [1.402, 0.831, 10.396], [1.428, 4.238, 18.438], [5.114, 2.117, 16.268], [8.433, 1.604, 17.32], [0.68, 8.394, 15.604], [9.803, 3.669, 16.29], [5.968, 9.916, 14.679], [7.03, 6.954, 13.367], [5.197, 7.826, 10.758], [8.195, 7.037, 19.316], [9.702, 8.148, 16.919], [2.579, 0.795, 12.761], [9.308, 7.904, 11.794], [0.566, 6.087, 15.968], [6.518, 8.179, 13.636], [10.414, 8.484, 20.907], [4.375, 9.224, 15.587], [3.37, 6.709, 18.809], [10.159, 5.426, 17.464]]}, "structure_after_r2SCAN": {"cell_angstrom": [10.5, 10.5, 30.0], "elements": "Si O Si O O O O O O Si O O Si O O O Si O O O Si O O O Si O O O O O Si O Si Si Si Si Si Si O O O O O Si Si O O O Si O O Si O Si Si O O Si O Si O O O O Si O O O O O Si O O Hf O O O O O O O O Hf Hf O Hf O O Hf O O O O O O O O O Hf Hf Hf Hf Hf Hf Hf O Hf O O O O O Hf Hf Hf Hf O O O Hf O O O Hf O O O Hf O O O O O Hf Hf O O O O Hf O Hf O O O O O O O U O O O U O O B O U O U B U O O O O O O O O O U", "tags": "00101001100001000111111100000101000011100011011011010110011001000110111021122122111211212121211222121211122111121121221122221122221212211212122111111111111111111111111111111", "positions_angstrom": [[4.132, 8.754, 5.841], [2.688, 8.373, 5.139], [9.016, 1.553, 13.138], [7.721, 10.191, 6.202], [8.788, 1.634, 14.728], [3.812, 10.216, 6.449], [1.936, 1.716, 5.96], [4.428, 4.255, 10.689], [7.027, 6.646, 12.014], [5.612, 3.394, 6.553], [0.353, 2.418, 8.049], [10.269, 0.332, 6.555], [8.254, 7.881, 8.376], [9.38, 2.91, 10.207], [8.756, 3.938, 7.812], [3.432, 5.638, 8.259], [9.342, 2.672, 8.643], [2.229, 3.252, 9.852], [0.532, 9.717, 12.271], [5.318, 6.797, 15.829], [1.113, 0.695, 12.019], [5.748, 6.019, 9.446], [1.862, 8.103, 14.547], [1.918, 5.895, 10.098], [0.407, 1.832, 6.511], [3.043, 1.366, 8.229], [9.001, 9.326, 8.359], [4.945, 4.82, 6.13], [0.233, 7.231, 5.461], [8.565, 0.032, 12.654], [9.237, 6.753, 5.899], [3.421, 8.011, 9.591], [8.638, 3.799, 6.185], [2.546, 6.866, 8.884], [3.883, 5.871, 6.704], [1.753, 7.31, 5.986], [2.687, 4.562, 10.638], [4.284, 4.034, 12.549], [6.931, 3.832, 10.444], [9.83, 2.774, 5.684], [2.514, 5.866, 5.809], [5.71, 3.415, 8.157], [5.285, 4.876, 17.817], [8.43, 2.506, 16.062], [7.04, 8.724, 5.983], [9.036, 5.183, 11.404], [0.055, 1.741, 12.665], [8.46, 1.379, 8.165], [5.738, 4.432, 9.526], [8.177, 2.785, 12.483], [4.424, 7.41, 6.729], [9.564, 9.194, 12.704], [5.634, 8.903, 5.179], [8.463, 6.684, 11.229], [8.359, 3.712, 11.174], [9.16, 6.843, 7.522], [8.917, 5.226, 5.471], [2.613, 1.672, 9.732], [8.1, 7.095, 9.739], [3.354, 1.25, 6.66], [6.888, 8.104, 7.505], [2.696, 4.368, 12.263], [7.098, 3.296, 5.888], [4.581, 2.198, 6.149], [8.854, 0.055, 7.315], [5.082, 4.847, 13.634], [4.168, 6.743, 11.824], [1.863, 7.658, 7.606], [6.159, 9.075, 10.074], [4.184, 3.174, 16.15], [4.024, 1.072, 12.22], [8.114, 7.74, 5.236], [8.832, 1.484, 24.869], [6.489, 1.357, 19.082], [4.707, 8.599, 20.875], [6.023, 1.482, 24.919], [8.833, 4.987, 24.867], [1.796, 8.273, 17.351], [1.093, 3.233, 23.108], [3.588, 8.483, 24.87], [2.433, 10.029, 19.184], [-0.125, 2.238, 20.231], [1.068, 8.626, 19.385], [10.127, 10.231, 24.496], [5.197, 8.376, 18.087], [3.488, 10.364, 20.775], [3.583, 1.489, 24.865], [-0.09, 10.248, 16.195], [7.46, 1.484, 23.396], [4.919, 10.308, 12.691], [3.624, 6.732, 22.91], [0.147, 6.694, 19.082], [8.839, 8.485, 24.87], [5.112, 0.779, 20.247], [3.915, 1.22, 10.604], [3.58, 4.987, 24.871], [6.022, 4.982, 24.921], [3.618, 3.24, 22.91], [6.85, 5.182, 19.151], [4.877, 6.733, 24.496], [6.281, 8.24, 19.748], [2.212, 4.985, 23.394], [8.804, 3.239, 20.814], [9.394, 6.455, 20.832], [1.514, 3.336, 20.559], [6.343, 3.234, 23.107], [10.13, 6.734, 24.492], [7.011, 3.205, 19.545], [3.114, 5.681, 16.383], [7.89, 1.348, 21.12], [-0.112, 4.7, 21.144], [8.869, 3.232, 22.913], [3.74, 7.682, 17.051], [8.857, 10.001, 17.348], [7.46, 4.984, 23.396], [3.619, 6.744, 20.812], [8.872, 10.232, 22.912], [0.773, 4.984, 24.918], [7.465, 9.987, 19.078], [8.892, 10.028, 20.778], [0.773, 1.482, 24.923], [6.029, 8.485, 24.922], [6.346, 10.233, 23.104], [4.872, 3.234, 24.494], [7.559, 8.661, 21.317], [7.584, 5.491, 17.096], [6.348, 6.735, 23.11], [4.88, 10.232, 24.494], [1.096, 10.234, 23.108], [3.623, 10.23, 22.913], [10.038, 9.965, 19.014], [8.873, 6.735, 22.91], [7.188, 9.699, 15.957], [2.215, 8.485, 23.396], [2.209, 1.484, 23.397], [5.142, 1.188, 15.232], [3.317, 3.267, 19.278], [1.099, 6.735, 23.102], [9.001, 4.562, 19.044], [10.123, 3.232, 24.496], [2.252, 8.316, 21.131], [7.465, 8.484, 23.397], [0.78, 8.482, 24.919], [2.324, 1.543, 21.284], [4.632, 2.479, 12.733], [5.5, 6.287, 20.155], [2.505, 5.072, 21.239], [5.309, 1.586, 17.542], [9.451, 8.562, 14.154], [6.07, 5.073, 15.694], [7.757, 5.078, 21.225], [7.025, 3.287, 15.65], [7.398, 6.075, 14.311], [3.167, 4.442, 17.82], [1.354, 0.892, 10.414], [1.158, 4.225, 18.443], [4.863, 2.009, 16.345], [8.171, 1.486, 17.307], [0.449, 8.294, 15.659], [9.543, 3.606, 16.407], [5.74, 9.826, 14.687], [6.893, 6.906, 13.399], [5.164, 7.828, 10.84], [7.92, 6.942, 19.362], [9.408, 8.027, 16.935], [2.516, 0.89, 12.786], [9.31, 7.938, 11.72], [0.372, 5.976, 16.065], [6.229, 8.09, 13.566], [10.149, 8.398, 20.981], [4.154, 9.162, 15.599], [3.149, 6.518, 18.81], [9.896, 5.38, 17.548]]}, "run_times": ["melt and quench of 2 cells with the learned potential PET-MAD, 64 runs (173 atoms): 2,401 to 6,276 s each on 4 vCPUs (AMD EPYC, Intel Xeon).", "r²SCAN relaxation, 126 runs (173 atoms): 574 to 7,458 s each on 16 vCPUs (AMD EPYC, Intel Xeon).", "HSE06 single point, 4 runs (173 atoms): 693 to 2,666 s each on 16 vCPUs (AMD EPYC, Intel Xeon)."]}